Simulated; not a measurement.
{"formula": "Ba3Ga2TiO8", "space_group": "P-3m1", "property": "band gap", "method": {"name": "HSE06, without phonons or spin–orbit coupling, but for the values that name the coupling", "program": "dft"}, "structure": {"cell": {"a": 5.697, "c": 7.387}, "sites": [["Ba", "1a", 0, 0, 0], ["Ba", "2d", "1/3", "2/3", 0.3363], ["Ga", "2d", "1/3", "2/3", 0.7691], ["Ti", "1b", 0, 0, 0.5], ["O", "2d", "1/3", "2/3", 0.0077], ["O", "6i", 0.1614, 0.8386, 0.6594]], "relaxed_in": "r²SCAN", "starting_structure": "a calculated one from the Alexandria database"}, "values": {"band_gap_eV": 4.29, "gap_type": "indirect", "valence_top_at": "K", "conduction_bottom_at": "M", "least_direct_gap_eV": 4.43, "least_direct_gap_at": "Γ", "band_gap_with_spin_orbit_eV": 4.28}, "ground_state": {"method": "r²SCAN", "program": "dft", "energy_above_hull_meV_per_atom": 67, "band_gap_eV": 3.09, "magnetic_order": "none"}, "notes_on_the_results": {"notes": ["The gap with spin–orbit coupling is HSE06's, less the 0.01 eV that the coupling takes from the gap in r²SCAN on this structure."], "on_the_method": {"known_error": "In our tests on 35 oxides of early transition metals to which it gave over 4 eV, HSE06's gap was always wider than the measured one, mostly an edge of absorption, by 1.0 eV on average."}}, "run_times": {"this_property": ["HSE06 single point with band energies (14 atoms, 36 k-points, bands at 5 k-points): 22 s on 16 vCPUs (AMD EPYC).", "r²SCAN+SOC single point with band energies (14 atoms, 48 k-points, with a search for the band edges over many further k-points): 8 s on 16 vCPUs (AMD EPYC).", "Together these used 8.0 vCPU-minutes.", "Of these, the runs added for a study of the band edges with spin–orbit coupling (methods run: r²SCAN+SOC) used 2.1 vCPU-minutes.", "A calculation may also rest on runs that weren't added for it."]}}